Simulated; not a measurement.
{"step": "SiCl* + H* → HCl* + Si*", "face": "Co(0001)", "about": "Part of a network of reactions for the thermal atomic layer deposition of Co on itself. The slab was cut from the crystal at rev-vdW-DF2's lattice (a = 2.478, c = 4.003 Å), and is 6.0 Å thick, with its lowest 50% of atoms held. It's a magnet in rev-vdW-DF2, with up to 1.7 μB on an atom, and the learned potentials that proposed its structures take no spin. In rev-vdW-DF2's tests of this slab with Cl, CO and an adatom, a finer k-mesh than the energies' moved an energy of adsorption by up to 0.02 eV (1.2%), a wider cell (where the site was the same) by 0.01 eV (0.7%), and more held layers by 0.02 eV (0.9%), where the percentages are of those energies' mean size. r²SCAN+rVV10 makes the clean slab a stronger magnet than rev-vdW-DF2 does (1.80 μB an atom against 1.67), and can stand apart on it: counted from CH₄ and H₂, it puts a C atom 0.67 eV higher, against at most 0.13 on the pure metals without spin.", "method": "Plane-wave PAW DFT in our DFT code. rev-vdW-DF2 made the structures and vibrations, from starts that learned potentials proposed, and r²SCAN+rVV10, optB88-vdW and RPBE are single points on those structures. optB88-vdW is close kin to rev-vdW-DF2, so their agreement shows little, and RPBE has no dispersion, so it binds large fragments too weakly. A star marks what is adsorbed. Each fragment is alone in its cell on a clean face, where a film that grows is crowded and rough. Energies are electronic, with no zero-point energy unless they say so. The slab is Co64, with its lowest 32 atoms held, in a cell of 0.85 nm² by 25 Å, with a dipole correction. Its k-mesh is 2×2 shifted for structures and 3×3 shifted for energies, which are extrapolated from a Gaussian smearing of 0.2 eV. Each energy had a search for lower electronic states. rev-vdW-DF2's also tested for a magnet, and the other methods have spin only where it found one. Wavenumbers are with the slab held still, so by the reduced mass the stretch of a bond to one of its atoms is too low, by up to about half where that atom is much the lighter. Reactants and products are each at their lowest found, and apart, from runs that aren't among those timed here. Atoms count as bonded within 1.22 times the sum of their covalent radii plus 0.1 Å, and hollows of different stacking aren't told apart.", "search": "The learned potential PET-MAD began 108 scans and 240 guesses with the bonds half made, and refined the lowest. Another learned potential climbed from 32 copies of the lowest tops. DFT tried 1 of the lowest paths, and a lower one may exist. Moves between sites and conformers are taken to be faster than the step. One calculator jumped between all these structures, which is the likely cause of any warning on its trajectory's energy. This is a second and harder search, whose top is given in place of the first one's.", "known_errors": ["Against 15 barriers of small molecules on Ru, Rh, Ir and NiAl, derived from measurements (three are those of functionals that match molecular beams, one of them RPBE), the mean absolute error was 0.41 eV (46% of the mean size) in rev-vdW-DF2, 0.50 (55%) in r²SCAN+rVV10, 0.35 (39%) in optB88-vdW and 0.16 (18%) in RPBE. On average rev-vdW-DF2 put the 7 from the gas 0.56 eV (77%) too low, the 5 splittings on the surface 0.29 eV (31%) too low and the 3 recombinations 0.28 eV (22%) too high. In rev-vdW-DF2, 29 differences between them of over 0.2 eV (0.87 on average) were 58% off, and 86% had the right sign. So rev-vdW-DF2 missed our pass mark (0.2 eV and 25%, with differences under 50% off and 85% right in sign). RPBE met it. Trends between faces are barely tested. No measured case had a halogen, a precursor or a large ligand, or was on Mo or a silicide.", "A random 162 steps were searched again on PET-MAD alone, about three times as hard and from another seed. In rev-vdW-DF2 its top was over 0.1 eV lower (about 14% of a typical barrier) in 24, and that much higher in 11. Only 10 of the lower ones were converged saddles that lead to the products, and those were at most 0.5 eV lower.", "As a test of the program alone, VASP made r²SCAN+rVV10 single points on the same structures for 1099 steps of smaller fragments without spin. Its barriers differed from our DFT code's by a mean 0.004 eV (0.6% of their mean size), and by at most 0.03."], "outcome": "On the lowest proposed path DFT couldn't converge this step's saddle, so the barrier is only an estimate, which may be too high or too low. The top is no stationary point: DFT relaxed it with its reacting coordinates held where PET-MAD's path was highest, and with springs on any other bond within the adsorbate that was about to part. Its distances from the slab were held too, as a first relaxation slid away from that point or was otherwise unsound. ", "reaction_energy_eV": {"rev-vdW-DF2": 1.73, "r²SCAN+rVV10": 1.91, "optB88-vdW": 1.69, "RPBE": 1.88, "range": "0.22 eV, 12% of their mean size (0.22 eV without RPBE)", "signs": "agree"}, "in_rev-vdW-DF2": {"apart": {"SiCl*": "Si to 3 Co", "H*": "H to 3 Co", "HCl*": "Cl to 1 Co", "Si*": "Si to 3 Co"}, "at_the_top": {"bonds_to_the_slab_Å": {"Si1–Co(s)": [2.21, 2.22, 2.3], "Cl2–Co(s)": [2.27]}, "own_bonds_Å": {"Cl2–H3": 1.31}, "bader_charge_e": 0.31, "bader_charges_e": {"Si1": 0.31, "Cl2": -0.27, "H3": 0.28}, "work_function_eV": {"clean": 5.21, "with_it": 4.6}, "d_band_centre_of_the_bonded_atoms_when_clean_eV": -1.39, "moment_of_the_cell_μB": {"clean": 106.89, "with_it": 105.39}, "largest_move_of_a_slab_atom_Å": 0.1, "wavenumbers_cm-1": "70i 17 30 121 171 179 328 374 2578", "structure_Å": "Si1 0.00 0.00 1.72; Cl2 1.06 4.51 2.33; H3 2.21 3.96 2.65; Co(s) -0.02 -1.56 0.04; Co(s) -1.30 0.62 0.02; Co(s) 1.26 0.62 0.01; Co(s) 1.22 4.88 0.09"}}, "run_times": ["a search for a fragment's poses with the learned potential PET-MAD (66 atoms): 322 s on 16 vCPUs (Intel Xeon).", "a search for a step's saddles with the learned potential PET-MAD (67 atoms): 4,795 s on 16 vCPUs (Intel Xeon).", "rev-vdW-DF2 search for a saddle and its ends in our DFT code, with the learned potential PET-MAD choosing the steps (67 atoms): 3,372 s on 16 vCPUs (AMD EPYC).", "rev-vdW-DF2 relaxation of a slab in our DFT code (64 atoms): 82 s on 16 vCPUs (Intel Xeon).", "rev-vdW-DF2 single point on a slab in our DFT code, with a search for lower electronic states, 3 runs (64 to 67 atoms): 125 to 431 s each on 16 vCPUs (AMD EPYC, Intel Xeon).", "r²SCAN+rVV10 single point on a slab in our DFT code, with a search for lower electronic states, 2 runs (64 to 67 atoms): 301 to 430 s each on 16 vCPUs (AMD EPYC, Intel Xeon).", "optB88-vdW single point on a slab in our DFT code, with a search for lower electronic states, 2 runs (64 to 67 atoms): 136 to 343 s each on 16 vCPUs (AMD EPYC, Intel Xeon).", "RPBE single point on a slab in our DFT code, with a search for lower electronic states, 2 runs (64 to 67 atoms): 103 to 238 s each on 16 vCPUs (AMD EPYC).", "searches for saddles and their ends with a learned potential, and not DFT (67 atoms): 16 s on one shared H100.", "rev-vdW-DF2 relaxation of a held top in our DFT code, with the learned potential PET-MAD choosing the steps (67 atoms): 205 s on 16 vCPUs (Intel Xeon).", "rev-vdW-DF2 force constants of an adsorbate by finite differences in our DFT code (67 atoms): 312 s on 16 vCPUs (AMD EPYC)."]}